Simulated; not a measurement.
{"formula": "AgCrI4", "space_group": "C2/m", "property": "band gap", "method": {"name": "HSE06, without phonons or spin–orbit coupling", "program": "dft", "known_error": "In our tests on 44 magnetic insulators of 3d metals, HSE06 missed the measured gap, mostly an edge of absorption, by 0.7 eV on average, and was usually too wide."}, "notes": ["The least direct gap is taken within one spin.", "Spin–orbit coupling, which is left out, may narrow this gap.", "In our tests on 207 iodides, it took 0.2 eV off the gap in the median, and up to 0.5.", "HSE06's band edges were sought on its k-mesh, at points where the ground state's bands lie at or near their edges, and where its own levels pointed to a narrower gap. So a place that symmetry doesn't fix is usually taken from those bands, and is only rough.", "HSE06 can hold up moments and open a false gap in a compound that is really a metal, as many with one d electron or a mixed valence are.", "HSE06 with spin–orbit coupling isn't set up here for magnets.", "Coordinates of k are in the reciprocal axes of the conventional cell.", "The remaining notes are on the crystal's structure and ground state.", "r²SCAN+U+rVV10 can choose the wrong magnetic order, or give one to a crystal that really has none."], "caution": "The crystal's structure or ground state is in some doubt; see the notes after the results.", "values": {"band_gap_eV": 0.7, "gap_type": "indirect", "valence_top_at": "zone-boundary point k = (1, 0, 0)", "conduction_bottom_at": "near k = (0.88, 0.25, 0.13)", "least_direct_gap_eV": 0.83, "least_direct_gap_at": "zone-boundary point k = (1, 0, −0.5)", "band_gap_with_spin_orbit_eV": null, "sizes_of_the_largest_moments_within_atomic_spheres_μB": {"Cr": 3.25, "I": 0.11}}, "structure": {"cell": {"a": 13.239, "b": 4.063, "c": 7.357, "beta": 100.42}, "sites": [["Ag", "2a", 0, 0, 0], ["Cr", "2d", 0, 0.5, 0.5], ["I", "4i", 0.1214, 0, 0.3949], ["I", "4i", 0.3754, 0, 0.1551]], "relaxed_in": "r²SCAN+U+rVV10 (U = 1 eV on Cr)", "starting_structure": "a calculated one from the Alexandria database"}, "ground_state": {"method": "r²SCAN+U+rVV10", "program": "dft", "energy_above_hull_meV_per_atom": 43, "band_gap_eV": 0.0, "band_gap_with_spin_orbit_eV": 0.0, "magnetic_order": "ferromagnetic", "kind_of_order_is_decided_in_this_method": false}, "notes_on_the_results": {"notes": ["Both edges belong to the majority spin.", "The structure was relaxed as a metal's, since r²SCAN+U+rVV10 leaves it no gap.", "The remaining notes are on the crystal's structure and ground state.", "The magnetic order is undecided, since the lowest states are too close to rank with confidence.", "The crystal comes out as a metal with its U, which suits insulators: a U favours moments, and an order of charges or orbitals that would open a gap can be missed."]}, "run_times": {"this_property": ["HSE06 single point with band energies, 3 runs (6 atoms, 80 k-points, spin-polarised): from 27 s (bands at 5 k-points) to 65 s (bands at 6 k-points) on 16 vCPUs, summing to 2.5 min.", "PBEsol+U single point, 6 runs (6 atoms, 16 k-points, spin-polarised): 5 to 26 s each on 4 vCPUs (Intel Xeon), summing to 78 s.", "PBEsol+U search for the lowest filling of the orbitals (6 atoms, 16 k-points, spin-polarised, light settings): 3.5 min on 4 vCPUs (Intel Xeon).", "Together these used 60 vCPU-minutes."]}}